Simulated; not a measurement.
{"formula": "GeAsSe", "space_group": "C2/m", "property": "Seebeck coefficient against doping and temperature", "of": {"carriers": "holes"}, "method": {"name": "Boltzmann equation at a constant relaxation time, on HSE06's bands with spin–orbit coupling", "program": "The DFT code and BoltzTraP2 26.3.1", "known_error": "In our tests on 16 doped crystals with gaps under 1 eV in r²SCAN, it missed 66 measured coefficients by 20 μV/K in the median, and nine in ten by under 70. Our tests had bands that were fitted to HSE06's levels at fewer k-points."}, "notes": ["Each mass is that of one parabolic band with as many holes and the same conductivity or Seebeck coefficient. Those are of the holes alone, and count the undoped crystal's own among them.", "While one sign of carrier conducts, the coefficient depends on how the relaxation time changes with energy, and not on its length. The second set of values has scattering in proportion to the density of states, which in doped crystals missed measurements by more, nearly always falling short, and sometimes had the wrong sign.", "The highest power factor is sought among the dopings of 10¹⁷ to 10²¹ per cm³ that give the coefficient the carriers' own sign, and leave the Fermi level within 0.5 eV of the gap.", "Doping only moves the Fermi level in the static crystal's bands, which is crude at 10²¹ per cm³. Phonon drag and polarons are left out, and whether the crystal can be so doped or so heated isn't calculated."], "caution": "Some of these results are doubtful; see the notes after them.", "values": {"net_doping_per_cm3": [1e+18, 1e+19, 1e+20, 1e+21], "seebeck_coefficient_microvolt_per_K": {"300 K": [507, 310, 132, 39], "600 K": [600, 403, 214, 71], "900 K": [573, 458, 265, 98]}, "seebeck_coefficient_with_scattering_by_density_of_states_microvolt_per_K": {"300 K": [465, 268, 88, 22], "600 K": [542, 345, 155, 41], "900 K": [527, 397, 206, 63]}, "seebeck_coefficient_by_axis_microvolt_per_K": {"best conducting": {"300 K": [506, 310, 132, 36], "600 K": [600, 403, 214, 69], "900 K": [602, 456, 263, 95]}, "second": {"300 K": [508, 312, 132, 43], "600 K": [599, 401, 212, 75], "900 K": [370, 453, 264, 103]}, "third": {"300 K": [511, 314, 128, 75], "600 K": [620, 422, 237, 108], "900 K": [503, 497, 307, 138]}}, "conductivity_over_relaxation_time_1e18_per_ohm_m_s": {"300 K": [0.064, 0.64, 6.1, 42], "600 K": [0.056, 0.56, 5.4, 40], "900 K": [0.054, 0.49, 4.8, 38]}, "conductivity_over_relaxation_time_by_axis_1e18_per_ohm_m_s": {"best conducting": {"300 K": [0.17, 1.7, 16, 110], "600 K": [0.15, 1.5, 14, 100], "900 K": [0.14, 1.3, 12, 97]}, "second": {"300 K": [0.018, 0.18, 1.7, 12], "600 K": [0.016, 0.16, 1.5, 12], "900 K": [0.017, 0.14, 1.3, 11]}, "third": {"300 K": [0.0059, 0.059, 0.58, 5.1], "600 K": [0.0055, 0.055, 0.53, 5.5], "900 K": [0.0066, 0.056, 0.55, 5.7]}}, "undoped_seebeck_coefficient_microvolt_per_K": {"600 K": -110, "900 K": -112}, "undoped_seebeck_coefficient_with_scattering_by_density_of_states_microvolt_per_K": {"600 K": -58, "900 K": -57}, "undoped_seebeck_coefficient_by_axis_microvolt_per_K": {"best conducting": {"600 K": 188, "900 K": 86}, "second": {"600 K": -782, "900 K": -568}, "third": {"600 K": -504, "900 K": -335}}, "undoped_conductivity_over_relaxation_time_1e18_per_ohm_m_s": {"600 K": 0.00042, "900 K": 0.024}, "undoped_conductivity_over_relaxation_time_by_axis_1e18_per_ohm_m_s": {"best conducting": {"600 K": 0.00084, "900 K": 0.048}, "second": {"600 K": 0.00032, "900 K": 0.019}, "third": {"600 K": 8.7e-05, "900 K": 0.0046}}, "undoped_carriers_of_each_sign_per_cm3": {"600 K": 3400000000000000.0, "900 K": 2.1e+17}, "fermi_level_below_the_valence_band_top_eV": {"300 K": [-0.09, -0.03, 0.05, 0.25], "600 K": [-0.24, -0.12, 0.02, 0.24], "900 K": [-0.41, -0.23, -0.04, 0.23]}, "conductivity_mass_in_electron_masses": {"300 K": [0.44, 0.44, 0.46, 0.67], "600 K": [0.5, 0.5, 0.52, 0.7], "900 K": [0.57, 0.57, 0.59, 0.74]}, "seebeck_mass_in_electron_masses": {"300 K": [1.1, 1.1, 1.1, 1.3], "600 K": [1.1, 1.1, 1.2, 1.2], "900 K": [1.2, 1.2, 1.2, 1.2]}, "highest_power_factor_over_relaxation_time_1e10_W_per_m_K2_s": {"300 K": 11, "600 K": 28, "900 K": 44}, "doping_at_that_power_factor_per_cm3": {"300 K": 9e+19, "600 K": 3e+20, "900 K": 4e+20}, "seebeck_coefficient_at_that_power_factor_microvolt_per_K": {"300 K": 142, "600 K": 142, "900 K": 160}, "gap_of_these_bands_eV": 1.06}, "structure": {"cell": {"a": 11.511, "b": 3.84, "c": 6.773, "beta": 93.78}, "sites": [["Ge", "4i", 0.0514, 0, 0.2916], ["As", "4i", 0.4003, 0, 0.9192], ["Se", "4i", 0.1454, 0, 0.6151]], "relaxed_in": "r²SCAN+rVV10", "starting_structure": "a calculated one from the Alexandria database"}, "ground_state": {"method": "r²SCAN+rVV10", "program": "dft", "energy_above_hull_meV_per_atom": 59, "magnetic_order": "none"}, "notes_on_the_results": {"notes": ["HSE06's levels were calculated at every k-point. A rough fit to them, from r²SCAN's bands, served only to choose the first of those k-points.", "The bands have a gap of 1.06 eV, against a gap of 0.67 eV in r²SCAN with spin–orbit coupling.", "Within 0.3 eV of their top, the valence bands have maxima at the zone-boundary point k = (1, 0, −0.5) (one valley) and at the zone-boundary point k = (1, 0, −0.5) (one valley, 0.18 eV lower). Here k is in the reciprocal axes of the conventional cell. Valleys with a barrier of under 15 meV between them count as one. Where two bands cross, the interpolation can make the crossing look like a valley.", "The sums count the calculated bands' states within 1.2 eV of the band edges, with BoltzTraP2's limit on the Fermi function's argument (fd._FD_XMAX) set to 60. For the second set, our script finds the mean squared velocity at each energy in bins of 0.005 meV, on up to eight randomly shifted k-meshes.", "BoltzTraP2 interpolated the bands from 556 k-points that symmetry leaves distinct, and misses further points near the edges by about 1 meV. As a check, the sums were repeated with those further points in the interpolation, with other random shifts. That changes the given tables of Seebeck coefficients and conductivities by 1% or less, with a coefficient's size taken as at least 86 μV/K and at most 500.", "The undoped crystal's own electrons and holes change the coefficient by 10 μV/K or more up to 10¹⁸ per cm³ at 900 K, and the second set's often at heavier doping and lower temperature too. Those values hang on the gap, and on giving electrons and holes the same relaxation time.", "The undoped values hang on the gap, and the coefficient above all on the assumption that electrons and holes have the same relaxation time. At 600 K they hold only for a perfect crystal, since a real one's defects can outnumber so few carriers. At 300 K so few carriers cross the gap that they aren't given.", "The values without an axis are for grains of all orientations side by side. In so low a symmetry the axes are the conductivity's principal ones, which are found anew at each doping and temperature. It can conduct under 5% as well along the third as it does at best, so the coefficient there is of little use, and a few carriers of the other sign can set it.", "The remaining notes are on the crystal's structure and ground state.", "The crystal lies 59 meV per atom above another structure of this formula, a measured one (COD 1524563) in space group Pnna.", "At its size, the gap in r²SCAN+rVV10 is typically 20 to 40% too narrow, by our tests, and can be under half the real one."]}, "run_times": {"this_property": ["r²SCAN single point, 2 runs (6 atoms): 5 s (60 k-points) and 12 s (288 k-points) on 4 vCPUs (AMD EPYC).", "r²SCAN single point with band energies (6 atoms, 162 k-points, bands at 235 k-points): 8 s on 16 vCPUs (AMD EPYC).", "r²SCAN single point with band energies, 2 runs (6 atoms, 162 k-points): 8 s (bands at 15 k-points) and 12 s (bands at 50 k-points) on 4 vCPUs (AMD EPYC).", "r²SCAN+SOC single point with band energies, 8 runs (6 atoms, 144 k-points): from 6 s (bands at 4 k-points) to 23 s (bands at 129 k-points) on 16 vCPUs (AMD EPYC), summing to 2.2 min.", "Gaussian-process model of a hybrid's correction to the bands, 4 runs: 1 s each on 4 vCPUs (Intel Xeon), summing to 4 s.", "HSE06+SOC single point with band energies, 8 runs (6 atoms, 30 k-points, light settings): from 73 s (bands at 17 k-points) to 17 min (bands at 190 k-points) on 16 vCPUs, summing to 46 min.", "BoltzTraP2, band interpolation and Boltzmann transport, 2 runs (6 atoms, 6 bands): 16 s (596 irreducible k-points) and 18 s (556 irreducible k-points) on 4 vCPUs (AMD EPYC).", "BoltzTraP2, band interpolation and search for valleys (6 atoms, 6 bands, 556 irreducible k-points): 9 s on 4 vCPUs (AMD EPYC).", "Together these used 13 vCPU-hours."]}}